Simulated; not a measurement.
{"formula": "RbGdCdSe3", "space_group": "Cmcm", "property": "magnetic ordering temperature, exchange couplings and magnons", "method": {"name": "r²SCAN+rVV10 fit to collinear orders' energies, with a classical Monte Carlo", "program": "The DFT code and UppASD 6.0.2", "known_error": "Our tests had too few crystals with such spins to give its error."}, "notes": ["The couplings are from the energies of collinear orders, with the relaxed crystal held. 17 runs were made, in cells of up to 36 atoms. The k-meshes have 36 to 96 points.", "The Curie–Weiss temperature is much rougher than an ordering temperature, and can have the wrong sign where couplings compete.", "A coupling's neighbours are the number of such pairs that an atom of its first site has, on average.", "With the same couplings, quantum spins S would have mean-field and Curie–Weiss temperatures (S + 1)/S times as large as these classical ones.", "The model leaves out the spins' dipolar energy, which matters where they order at a few kelvin.", "The remaining notes are on the crystal's structure and ground state.", "The gap in r²SCAN+rVV10 is typically 20 to 30% too narrow, by our tests.", "r²SCAN+rVV10 can choose the wrong magnetic order, or give one to a crystal that really has none."], "caution": "Some of these results are doubtful; see the notes after them.", "values": {"neel_temperature_K": 2.3, "mean_field_temperature_K": 6.6, "curie_weiss_temperature_K": -7.7, "model_keeps_the_order": true, "magnon_bandwidth_meV": 0.48, "fastest_magnon_speed_km_per_s": 0.25, "mean_spins_with_what_they_induce_μB": {"Gd": 7.0}, "chief_couplings": [{"pair": "Gd–Gd", "distance_Å": 4.27, "neighbours": 2, "spins": "opposed", "J_meV": -0.61}, {"pair": "Gd–Gd", "distance_Å": 5.56, "neighbours": 2, "spins": "opposed", "J_meV": -0.31}, {"pair": "Gd–Gd", "distance_Å": 7.01, "neighbours": 4, "spins": "parallel", "J_meV": -0.02}, {"pair": "Gd–Gd", "distance_Å": 7.83, "neighbours": 4, "spins": "half opposed", "J_meV": -0.01}, {"pair": "Gd–Gd", "distance_Å": 8.54, "neighbours": 2, "spins": "parallel", "J_meV": -0.03}]}, "structure": {"cell": {"a": 4.268, "b": 15.063, "c": 11.124}, "sites": [["Rb", "4c", 0, 0.2549, 0.25], ["Gd", "4a", 0, 0, 0], ["Cd", "4c", 0, 0.5405, 0.25], ["Se", "4c", 0, 0.9335, 0.25], ["Se", "8f", 0, 0.3726, 0.5489]], "relaxed_in": "r²SCAN+rVV10", "starting_structure": "a calculated one, made by putting other elements into a structure from the Materials Project or the Crystallography Open Database and relaxing it with the learned potential PET-OMat"}, "ground_state": {"method": "r²SCAN+rVV10", "program": "dft", "energy_above_hull_meV_per_atom": 17, "magnetic_order": "antiferromagnetic"}, "notes_on_the_results": {"notes": ["They are fitted to E = −Σ J e·e over pairs of unit vectors, so a positive J favours parallel spins. There are 5 couplings, out to 8.5 Å, which take in those of longer bonds. The fit misses the energies by 0.00 meV per spin, where those energies span 1.9 meV per spin.", "All of one atom's couplings add up to: Gd +1.72 meV. In such a sum each counts as positive where it favours this order. In the model, parallel spins lie 1.9 meV per spin above this order, with the structure held.", "This order isn't quite stable in the model, but cooling it in UppASD finds nothing that is lower by a thousandth of its energy.", "In one direction its order has next to no stiffness, since its layers or chains are hardly coupled or since couplings cancel, and a lone layer or chain of such spins never quite orders. So the Monte Carlo's figure is only an estimate: the temperature at which the order spreads across the finite sample that was simulated, or across one of its layers. Whether and where the real crystal orders would depend on its anisotropy and on quantum fluctuations, which are left out.", "The magnons are from linear spin-wave theory without anisotropy. The long waves' speed in the slowest direction couldn't be settled."]}, "run_times": {"this_property": ["r²SCAN+rVV10 single point, 12 runs (spin-polarised): from 60 s (12 atoms, 96 k-points) to 4.4 min (24 atoms, 48 k-points) on 4 vCPUs (Intel Xeon), summing to 33 min.", "r²SCAN+rVV10 single point, 5 runs (36 atoms, 36 k-points, spin-polarised): 39 s to 39 min each on 16 vCPUs (Intel Xeon), summing to 48 min.", "UppASD, classical Heisenberg Monte Carlo temperature scan with the model's ground state and spin waves (4 spins and 28 couplings per cell, supercells of some thousands of spins): 56 s on 16 vCPUs (AMD EPYC).", "Together these used 15 vCPU-hours."]}}